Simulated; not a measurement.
{"formula": "Mg2B24C", "space_group": "P-4n2", "property": "dielectric response", "method": {"name": "r²SCAN perturbation theory, at 0 K", "program": "dft", "known_error": "In our tests against measurements, in r²SCAN, electronic permittivities of main-group and closed-shell compounds were typically 4% too high (65 crystals), and static ones under 20 were 4% off (85, mostly measured at room temperature)."}, "notes": ["The indices and the reflectance, at normal incidence, hold well below the gap and above the vibrations, and the polarisability is by Clausius and Mossotti's relation. A single permittivity is a mean over directions, and the single index and the reflectance follow from the mean electronic permittivity. The principal indices are listed lowest first, and the birefringence is their spread.", "Tensors have x along a and y in the plane of a and b, and a Born tensor is that of the atom at its site's listed position, with a row for each direction of the field. An element's sites are numbered in the structure's order.", "The listed frequencies are harmonic, at Γ and transverse, with each degenerate set given once. Stability away from Γ wasn't calculated.", "The static permittivity is for a cell that keeps its shape, so it leaves out any part from a piezoelectric strain.", "The remaining notes are on the crystal's structure and ground state.", "The gap in r²SCAN is typically 20 to 30% too narrow, by our tests."], "caution": "Some of these results are doubtful; see the notes after them.", "values": {"static_permittivity": 10.2, "electronic_permittivity": 7.81, "ionic_permittivity": 2.37, "refractive_index": 2.8, "principal_refractive_indices": [2.771, 2.807, 2.807], "birefringence": 0.036, "reflectance_below_the_gap": 0.224, "electronic_polarisability_Å3_per_formula_unit": 33.7, "static_permittivity_tensor": [[10.2, 0, 0], [0, 10.2, 0], [0, 0, 10.2]], "electronic_permittivity_tensor": [[7.88, 0, 0], [0, 7.88, 0], [0, 0, 7.68]], "born_charges_e": [{"site": "Mg1", "mean": 2.34, "tensor": [[2.39, 0.02, 0], [-0.02, 2.39, 0], [0, 0, 2.25]]}, {"site": "Mg2", "mean": 2.38, "tensor": [[2.55, 0.07, 0], [0.07, 2.55, 0], [0, 0, 2.03]]}, {"site": "B1", "mean": -0.14, "tensor": [[0.14, -0.08, -0.15], [-0.03, -0.44, -0.12], [-0.22, -0.04, -0.12]]}, {"site": "B2", "mean": -0.18, "tensor": [[0.18, -0.15, 0.1], [0, -0.47, 0.16], [0.31, 0.09, -0.26]]}, {"site": "B3", "mean": -0.42, "tensor": [[-0.19, 0.06, 0.16], [0.04, -0.74, -0.03], [0.16, 0.01, -0.32]]}, {"site": "B4", "mean": -0.08, "tensor": [[0.21, 0.1, -0.19], [-0.07, -0.37, 0.15], [-0.3, 0, -0.08]]}, {"site": "B5", "mean": 0.31, "tensor": [[0.49, 0.54, 0.32], [0.59, 0.5, 0.37], [0.38, 0.32, -0.07]]}, {"site": "B6", "mean": -0.2, "tensor": [[-0.32, -0.04, -0.07], [-0.06, -0.39, -0.05], [0.04, -0.11, 0.1]]}, {"site": "C", "mean": -1.86, "tensor": [[-2.13, -0.02, 0], [0.02, -2.13, 0], [0, 0, -1.31]]}], "infrared_active_frequencies_cm-1": [140, 161, 208, 272, 318, 324, 339, 396, 405, 420, 458, 481, 496, 512, 540, 554, 556, 567, 581, 581, 596, 605, 609, 635, 660, 677, 679, 692, 693, 705, 725, 726, 729, 748, 758, 762, 766, 786, 788, 790, 797, 800, 825, 828, 842, 843, 879, 881, 883, 900, 918, 920, 939, 950, 987, 1011, 1016, 1021, 1028, 1032, 1117], "permittivity_that_each_adds": [0.98, 0.29, 0.44, 0.05, 0.05, 0.01, 0.0, 0.2, 0.02, 0.02, 0.01, 0.0, 0.0, 0.02, 0.02, 0.01, 0.0, 0.0, 0.01, 0.0, 0.0, 0.01, 0.0, 0.01, 0.0, 0.01, 0.01, 0.01, 0.0, 0.0, 0.0, 0.01, 0.0, 0.0, 0.0, 0.01, 0.0, 0.0, 0.0, 0.0, 0.0, 0.0, 0.0, 0.0, 0.01, 0.0, 0.0, 0.0, 0.02, 0.01, 0.0, 0.0, 0.03, 0.04, 0.0, 0.01, 0.01, 0.0, 0.02, 0.0, 0.0], "other_optical_frequencies_cm-1": [182, 208, 262, 375, 408, 427, 429, 447, 457, 475, 526, 534, 537, 542, 548, 557, 566, 599, 600, 602, 617, 627, 637, 654, 667, 681, 689, 704, 725, 732, 754, 773, 775, 779, 797, 797, 809, 819, 835, 843, 854, 874, 874, 891, 898, 914, 924, 936, 942, 961, 963, 992, 1006, 1024, 1040, 1112, 1121], "highest_polar_longitudinal_frequency_cm-1": 1117}, "structure": {"cell": {"a": 8.947, "c": 5.077}, "sites": [["Mg", "2a", 0, 0, 0], ["Mg", "2c", 0, 0.5, 0.25], ["B", "8i", 0.0778, 0.2407, 0.9153], ["B", "8i", 0.0797, 0.3252, 0.5985], ["B", "8i", 0.0926, 0.7692, 0.0874], ["B", "8i", 0.0985, 0.6938, 0.4164], ["B", "8i", 0.116, 0.1283, 0.6245], ["B", "8i", 0.2354, 0.2514, 0.4149], ["C", "2b", 0, 0, 0.5]], "relaxed_in": "r²SCAN", "starting_structure": "a calculated one from the Materials Project"}, "ground_state": {"method": "r²SCAN", "program": "dft", "energy_above_hull_meV_per_atom": 0, "magnetic_order": "none"}, "notes_on_the_results": {"notes": ["The k-mesh may be coarse for the vibrations. It wasn't refined further, since a small error in their forces would change the static permittivity by under 4%.", "Of the 2.37 that the ions add to the mean permittivity, 0.98 comes from the vibration at 140 cm⁻¹ (kinetic energy 89% Mg and 11% B), 0.44 from that at 208 cm⁻¹ (76% Mg and 23% B) and 0.29 from that at 161 cm⁻¹ (81% Mg and 19% B). The polar vibrations' mean frequency, weighted by what each adds and taken over inverse squares, is 178 cm⁻¹.", "The lowest optical vibration's kinetic energy is 89% Mg and 11% B, and the highest one's 100% B."]}, "run_times": {"this_property": ["r²SCAN DFPT Γ-point phonons, permittivity and Born charges with their ground state (54 atoms, 54 k-points, further k-points of its own for the field's response): 3.8 min on 16 vCPUs (AMD EPYC)."]}}